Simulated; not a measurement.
{"formula": "GeO2", "space_group": "Pbcn", "property": "vacancy", "of": {"defect": "Ge vacancy", "charge": 0}, "method": {"name": "r²SCAN supercell, relaxed in a fixed cell", "program": "dft", "known_error": "In 25 pure metals the vacancy's energy was 0.3 eV from the measured one on average and up to 1.1 eV off, and five vacancies other than O's in compounds with a gap were 0.2 to 1.1 eV too low; no alloy or metallic compound was checked, and of magnetic compounds only two oxides, whose O vacancies were 0.3 and 0.9 eV too high."}, "notes": ["Those differ slightly, which adds to the error of any difference between the runs, and can by itself fail a check.", "It is in a supercell of 96 atoms that repeats every 10.1 Å.", "In the compound the chemical potential of Ge is at most its element's, and wherever it is lower, the vacancy costs less by as much.", "Only the neutral defect was calculated, though in a crystal with a gap a charged one may cost less.", "The remaining notes are on the crystal's structure and ground state.", "The gap in r²SCAN is typically 20 to 30% too narrow, by our tests."], "caution": "Some of these results are doubtful; see the notes after them.", "values": {"formation_energy_with_its_atom_put_in_its_element_eV": 11.57, "element_as": "Ge (space group Fd-3m)", "change_of_net_moment_muB": 0.0}, "structure": {"cell": {"a": 4.31, "b": 5.326, "c": 4.771}, "sites": [["Ge", "4c", 0, 0.1578, 0.25], ["O", "8d", 0.2319, 0.1133, 0.5794]], "relaxed_in": "r²SCAN", "starting_structure": "a calculated one from the Materials Project"}, "ground_state": {"method": "r²SCAN", "program": "dft", "energy_above_hull_meV_per_atom": 36, "magnetic_order": "none"}, "notes_on_the_results": {"notes": ["With no atom moved, it would take 13.85 eV in a run without spin, and perhaps far less with spin.", "Relaxing moves the nearest atoms: 6 O by between 0.99 Å inwards and 0.13 Å outwards. That counts only the distance from the site, and the whole move is up to 1.65 Å. The distances that shorten by 0.4 Å or more, to under 3.6 Å, are 1 O–O from 2.80 to 1.41 Å, 1 O–O from 2.67 to 1.49 Å, 1 Ge–O from 4.47 to 2.88 Å, 1 Ge–O from 3.36 to 2.90 Å, 1 Ge–O from 4.09 to 2.92 Å, 1 Ge–O from 3.50 to 2.98 Å and 4 more, which may include new bonds.", "The crystal's gap in r²SCAN is 2.81 eV, and the vacancy leaves 8.0 electrons in it, about 0.6 eV above the valence band (from 0.3 to 0.8 eV in this cell). Further filled levels lie up to about 0.2 eV above the valence band.", "A learned potential (PET-OMat) gave DFT its first guess. It also pushed the atoms around this vacancy to look for other minima, and the lowest that it reached in that way led DFT to a higher form. Six further starting structures for DFT had a new bond or two between the vacancy's anions. One of those gave the lowest form. Also relaxed: the same site from its first guess, 0.24 eV higher (its largest move is O's 0.13 Å and its highest filled level lies about 0.6 eV above the valence band); the same site from a pushed guess, 0.41 eV higher (its largest move is O's 0.56 Å, its shortest new contact is O–O at 1.49 Å and its highest filled level lies about 0.6 eV above the valence band).", "The remaining notes are on the crystal's structure and ground state.", "The crystal lies 36 meV per atom above another structure of this formula, one from the Materials Project in space group P4_2/mnm."]}, "run_times": {"this_property": ["The learned potential PET-OMat, relaxations of a supercell with a vacancy (95 atoms, 1 defect position): 64 s on 16 vCPUs (AMD EPYC).", "r²SCAN relaxation in a fixed cell, 14 runs (9 k-points): from 53 s (95 atoms, 7 steps) to 3.8 min (95 atoms, spin-polarised, 11 steps) on 16 vCPUs (AMD EPYC), summing to 28 min.", "r²SCAN single point, 21 runs (95 atoms): from 35 s (9 k-points) to 1.8 min (9 k-points, spin-polarised) on 16 vCPUs (AMD EPYC), summing to 22 min.", "r²SCAN single point, 2 runs (12 atoms): 8 s (72 k-points) and 12 s (216 k-points) on 4 vCPUs (AMD EPYC).", "r²SCAN single point, 3 runs (95 atoms, 9 k-points, spin-polarised): 18 to 25 min each on 16 vCPUs (AMD EPYC), summing to 62 min.", "Together these used 30 vCPU-hours.", "Its runs, timed or not, include those on the perfect crystal, but not any shared ones behind its element's energy."]}}